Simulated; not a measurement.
{"formula": "NdBi", "space_group": "Fm-3m", "property": "surface energy and work function", "of": {"face": "(1 1 1)", "termination": "half a plane of Nd, with Bi at 1.87 Å beneath it as cut"}, "method": {"name": "r²SCAN+rVV10 on a slab", "program": "our DFT code", "known_error": "In our r²SCAN tests, work functions were 0.2 eV too low on average and up to 0.7 (37 faces of 16 crystals), and five elements' mean surface energies within 21% of measurement; compounds' are untested."}, "notes": ["The surface stress is rough: in our test on one face of a metal, it went from 0.8 to 1.9 N/m with the mesh and the thickness.", "The cut leaves half of one plane on each side, and a face that ends in a whole plane can have very different values.", "The cut breaks 16.6 Nd–Bi (3.24 Å) bonds per nm², for the two new faces together.", "The slab is bare and stoichiometric. A learned potential (PET-OMat) chose its cut and starting positions, from which r²SCAN+rVV10 relaxed it. A reconstruction may have been missed, and no other thickness was tried.", "The values leave out spin–orbit coupling.", "The remaining notes are on the crystal's structure and ground state.", "Nd is calculated as trivalent, with its 4f electrons held in the core, so their moment and levels are left out. Its PAW file is pslibrary's, regenerated with an added f projector that was set by agreement with VASP.", "The ground state's values with spin–orbit coupling are our DFT code's without it, plus the changes that VASP finds in r²SCAN, since our DFT code can't add it with our PAW files that hold 4f electrons in the core."], "values": {"surface_energy_J_per_m2": 1.39, "work_function_eV": 2.22, "tensile_surface_stress_averaged_over_directions_N_per_m": -0.2, "outer_atoms_move_out_from_slab_middle_A": {"Nd": -0.47}}, "structure": {"cell": {"a": 6.47}, "sites": [["Nd", "4a", 0, 0, 0], ["Bi", "4b", 0.5, 0.5, 0.5]], "relaxed_in": "r²SCAN+rVV10", "starting_structure": "a measured one from the Crystallography Open Database", "slab": {"atoms": 16, "thickness_A": 14.9, "surface_cell": {"a": 4.58, "b": 7.92, "gamma": 90.0}}}, "ground_state": {"method": "r²SCAN+rVV10", "program": "our DFT code", "energy_above_hull_meV_per_atom": 0, "magnetic_order_without_4f_moments": "none"}, "notes_on_the_results": {"notes": ["Another cut of this face gives 1.44 J/m²."]}, "run_times": {"this_property": ["The learned potential PET-OMat, first guess at the structure, which DFT may not use (2 atoms): 7 s on 4 vCPUs (Intel Xeon).", "The learned potential PET-OMat, screening and relaxations of candidate slabs, 3 runs (at most 112 atoms): from 21 s (1 face) to 29 s (8 faces) on 16 vCPUs (Intel Xeon), summing to 72 s.", "Our DFT code, r²SCAN+rVV10 relaxation in a fixed cell (10 atoms, 64 k-points, cell with vacuum, 4 steps): 67 s on 4 vCPUs (Intel Xeon).", "Our DFT code, r²SCAN+rVV10 relaxation in a fixed cell, 4 runs (cell with vacuum, 4 steps): from 17 s (16 atoms, 40 k-points) to 32 s (28 atoms, 24 k-points) on 16 vCPUs (AMD EPYC), summing to 99 s.", "Our DFT code, r²SCAN+rVV10 single point, 5 runs: from 16 s (2 atoms, 3,024 k-points) to 56 s (4 atoms, 1,512 k-points) on 4 vCPUs, summing to 3.2 min.", "Our DFT code, r²SCAN+rVV10 single point, 4 runs (cell with vacuum): from 18 s (14 atoms, 108 k-points) to 52 s (28 atoms, 54 k-points) on 16 vCPUs (AMD EPYC), summing to 2.2 min.", "Together these used 99 vCPU-minutes.", "These runs were for 5 cuts of its faces together."]}}